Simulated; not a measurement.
{"formula": "RbCaCuF6", "space_group": "Imma", "property": "band gap", "method": {"name": "HSE06, without phonons or spin–orbit coupling", "program": "dft", "known_error": "In our tests on 44 magnetic insulators of 3d metals, HSE06 missed the measured gap, mostly an edge of absorption, by 0.7 eV on average, and was usually too wide."}, "notes": ["Excitations within a partly filled d shell can absorb light far below this gap.", "Coordinates of k are in the reciprocal axes of the conventional cell.", "The remaining notes are on the crystal's structure and ground state.", "r²SCAN can choose the wrong magnetic order, or give one to a crystal that really has none."], "structure": {"cell": {"a": 7.615, "b": 7.266, "c": 9.894}, "sites": [["Rb", "4e", 0, 0.25, 0.6511], ["Ca", "4c", 0.25, 0.25, 0.25], ["Cu", "4a", 0, 0, 0], ["F", "4e", 0, 0.25, 0.0512], ["F", "4e", 0, 0.25, 0.3609], ["F", "16j", 0.1739, 0.0245, 0.8673]], "relaxed_in": "r²SCAN", "starting_structure": "a calculated one from the Alexandria database"}, "values": {"band_gap_eV": 3.59, "gap_type": "indirect, but nearly direct", "valence_top_at": "zone-boundary point k = (0.5, 0.5, 0)", "conduction_bottom_at": "zone-boundary point k = (0, 0.5, 0.5)", "least_direct_gap_eV": 3.6, "least_direct_gap_at": "zone-boundary point k = (0.5, 0.5, 0)"}, "ground_state": {"method": "r²SCAN", "program": "dft", "energy_above_hull_meV_per_atom": 19, "band_gap_eV": 1.49, "magnetic_order": "antiferromagnetic"}, "run_times": {"this_property": ["HSE06 single point with band energies (18 atoms, 3×3×3 k-mesh, bands at 6 k-points, spin-polarised): 52 s on 16 vCPUs (Intel Xeon)."]}}